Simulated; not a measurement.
{"formula": "Hf2FeCu3Al2", "space_group": "P3m1", "property": "orbital make-up of the electronic states", "method": {"name": "r²SCAN, with Löwdin's projections of the states", "program": "our DFT code", "known_error": "In our tests on 61 crystals, our DFT code and VASP agreed within 0.05 eV on a centre and 1 point on a share nine times in ten, but another choice of orbitals often changes a share by 10 to 60% of itself, and typically moves a centre by 0.1 eV, or by 0.3 for an early metal's d and 0.7 for a metal's p."}, "notes": ["Our DFT code projects the states on free atoms' orbitals, made orthogonal by Löwdin's method, and our own script averages over energy, so counts and shares are approximate.", "A shell's centre is the mean energy of the middle 80% of its filled states, over all its element's atoms, and its marks are the means around their 10% and 90% points. Its count includes its share of the bonds, so a formally empty shell has one too.", "Energies are from the Fermi level, and states are counted down to −12 eV, or −17 for Hf 5d and Al 3p. A shell may have gaps between its marks, so its centre is a mean and needn't be a level. Weight in a distant band can pull a mark far out, and the centre too.", "Densities of states are of both spins, and are converged to about 5%, except beside narrow peaks and in dips. Those at the Fermi level are averaged over about 0.1 eV, so beside a steep edge they take in its tail.", "The rest of the states lies in shells that aren't named, such as most elements' outer s, or in no orbital, as between the atoms. Most metals' empty p shells aren't projected on, so their neighbours' counts and shares take in part of that weight.", "These states are calculated without spin–orbit coupling, which would split Hf 5d.", "The remaining notes are on the crystal's structure and ground state.", "r²SCAN puts the magnetic metals Cr, Fe and Co too low in energy beside many of their compounds, so one that has been made can seem unstable, most of all where that element is among its competing phases.", "r²SCAN can give a metal moments that are too large, or that the real one lacks, and can choose the wrong order."], "caution": "The crystal's structure or ground state is in some doubt; see the notes after the results.", "structure": {"cell": {"a": 4.158, "c": 8.013}, "sites": [["Hf", "1a", 0, 0, 0], ["Hf", "1b", "1/3", "2/3", 0.4917], ["Fe", "1a", 0, 0, 0.3354], ["Cu", "1a", 0, 0, 0.6605], ["Cu", "1b", "1/3", "2/3", 0.1577], ["Cu", "1b", "1/3", "2/3", 0.8342], ["Al", "1c", "2/3", "1/3", 0.2481], ["Al", "1c", "2/3", "1/3", 0.7518]], "relaxed_in": "r²SCAN", "starting_structure": "a calculated one from the Open Quantum Materials Database"}, "values": {"filled_shells": {"Hf 5d": {"electrons_per_atom": 3.2, "centre_eV": -2.36, "lower_mark_eV": -5.5, "upper_mark_eV": -0.4}, "Fe 3d": {"electrons_per_atom": 6.9, "centre_eV": -1.62, "lower_mark_eV": -3.5, "upper_mark_eV": -0.5}, "Cu 3d": {"electrons_per_atom": 9.6, "centre_eV": -3.76, "lower_mark_eV": -4.6, "upper_mark_eV": -2.7}, "Al 3p": {"electrons_per_atom": 2.6, "centre_eV": -3.04, "lower_mark_eV": -6.2, "upper_mark_eV": -0.5}}, "states_at_the_fermi_level_per_eV_per_atom": 0.44, "mean_states_per_eV_per_atom_in_ranges_from_the_fermi_level": {"−1.5 to 0 eV": 0.74, "−0.3 to 0 eV": 0.54, "0 to 0.3 eV": 0.4, "0 to 1.5 eV": 0.36}, "shares_at_the_fermi_level_percent": {"Hf 5d": 44, "Al 3p": 19, "Fe 3d": 16, "Cu 3d": 10, "the rest": 12}, "states_at_the_fermi_level_per_eV_per_atom_of_its_element": {"Hf 5d": 0.77, "Fe 3d": 0.56, "Cu 3d": 0.12, "Al 3p": 0.33}}, "ground_state": {"method": "r²SCAN", "program": "our DFT code", "energy_above_hull_meV_per_atom": 90, "magnetic_order": "antiferromagnetic", "kind_of_order_is_decided_in_this_method": false}, "notes_on_the_results": {"notes": ["Within 1.5 eV of the Fermi level the density of states, per eV and atom and averaged over about 0.1 eV, is highest (1.05) at −0.65 eV. It stays above half of that from −2.12 to −0.12 eV, which reaches beyond those 1.5 eV. Within 1.5 eV of the Fermi level it is lowest (0.27) at +1.30 eV.", "The remaining notes are on the crystal's structure and ground state.", "The magnetic order is undecided, since the lowest states are too close to rank with confidence."]}, "run_times": {"this_property": ["Our DFT code, r²SCAN single point with density of states (16 atoms, 300 k-points, 1,296-point k-mesh for the density of states, spin-polarised): 2.4 min on 16 vCPUs (Intel Xeon)."]}}